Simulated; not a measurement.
{"formula": "InGeNbO6", "space_group": "P4_2nm", "property": "Pockels effect", "method": {"name": "r²SCAN perturbation theory for χ⁽²⁾, the Raman tensors, the Born charges and the vibrations at Γ, in a clamped cell at 0 K and at low optical frequency", "program": "The DFT code, with our own scripts for combining those by Veithen, Gonze and Ghosez's formula", "known_error": "In our tests on ten bulk crystals with gaps over 1.5 eV in r²SCAN, a main entry was typically 16% from the measured one and 0.6 to 1.3 times it, but three or four times off against films of AlN and GaN, and other entries were rougher."}, "notes": ["r is in Voigt's notation, with x, y and z along a, b and c. Symmetry gives the entries that aren't listed, and all change sign in the inverted crystal.", "Each largest value is over all polarisations of the light and directions of the field. The field's sense, which isn't given, is the one that makes r positive, and its parts' signs follow that.", "A field E changes the refractive index n by −n³rE/2.", "The remaining notes are on the crystal's structure and ground state.", "The gap in r²SCAN is typically 20 to 30% too narrow, by our tests."], "structure": {"cell": {"a": 4.687, "c": 9.209}, "sites": [["In", "2a", 0, 0, 0], ["Ge", "2a", 0, 0, 0.3312], ["Nb", "2a", 0, 0, 0.6699], ["O", "4c", 0.1794, 0.1794, 0.4915], ["O", "4c", 0.1988, 0.1988, 0.1831], ["O", "4c", 0.2131, 0.2131, 0.8165]], "relaxed_in": "r²SCAN", "starting_structure": "a calculated one from the Alexandria database"}, "values": {"largest_r_pm_per_V": 5.54, "largest_n3r_pm_per_V": 64.1, "largest_n3r_over_the_permittivity_along_the_field_pm_per_V": 3.38, "of_the_largest_r": {"light_polarised": "along c", "field": "along c", "electrons_part_pm_per_V": 1.27, "ions_part_pm_per_V": 4.27, "clamped_permittivity_along_the_field": 19.0, "vibrations_that_give_most": [{"frequency_cm-1": 378, "part_pm_per_V": 3.99, "kinetic_energy": "64% on O and 31% on Ge"}, {"frequency_cm-1": 334, "part_pm_per_V": 0.62, "kinetic_energy": "57% on Nb and 37% on Ge"}]}, "r_pm_per_V": {"r33": 5.54, "r51": -0.74, "r13": 0.29}, "electrons_parts_pm_per_V": {"r33": 1.27, "r51": -0.11, "r13": -0.12}, "ions_parts_pm_per_V": {"r33": 4.27, "r51": -0.63, "r13": 0.41}, "refractive_indices_for_light_polarised": {"across c": 2.172, "along c": 2.261}}, "ground_state": {"method": "r²SCAN", "program": "dft", "energy_above_hull_meV_per_atom": 67, "magnetic_order": "none"}, "notes_on_the_results": {"notes": ["The electrons' response keeps r²SCAN's own gap, which is about 2.6 eV on its k-mesh, though a mesh can miss the band edges. The cell is clamped, as above its acoustic resonances, so the part that a piezoelectric strain adds is left out.", "The product n³r is largest for about the same light and field as r.", "The ratio of n³r to the clamped permittivity along the field is largest for about the same light and field as r."]}, "run_times": {"this_property": ["r²SCAN DFPT Raman tensors and χ⁽²⁾ with their ground state (18 atoms, 75 k-points, further k-points of its own for the field's response): 2.3 min on 16 vCPUs (Intel Xeon).", "r²SCAN DFPT Γ-point phonons, permittivity and Born charges with their ground state (18 atoms, 64 k-points, further k-points of its own for the field's response): 58 s on 16 vCPUs (Intel Xeon).", "Together these used 53 vCPU-minutes."]}}